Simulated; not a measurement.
{"formula": "AgAuGa2S4", "space_group": "I-4", "property": "lattice thermal conductivity", "of": {"temperature_K": 300}, "method": {"name": "harmonic phonons by finite displacements in r²SCAN", "program": "Our DFT code for the forces and phonopy 4.13 for the interpolation, with our own scripts for the force constants and sums", "known_error": "In our tests of r²SCAN, 11 of 136 crystals with a measured structure had an imaginary mode, and in 7 crystals whose lowest mode was at 20i to 73i cm⁻¹, VASP's lay within 9 cm⁻¹ of it."}, "notes": ["The values leave out spin–orbit coupling.", "The remaining notes are on the crystal's structure and ground state.", "r²SCAN puts Cu's and Ag's filled d levels too high, so such a compound's gap is typically 0.6 to 1.1 eV too narrow, and can close."], "caution": "Some of these results are doubtful; see the notes after them.", "values": {"conductivity_W_per_m_K": null}, "structure": {"cell": {"a": 5.699, "c": 10.501}, "sites": [["Ag", "2a", 0, 0, 0], ["Au", "2c", 0, 0.5, 0.25], ["Ga", "2b", 0, 0, 0.5], ["Ga", "2d", 0, 0.5, 0.75], ["S", "8g", 0.2142, 0.2479, 0.6261]], "relaxed_in": "r²SCAN", "starting_structure": "a calculated one from the Open Quantum Materials Database"}, "ground_state": {"method": "r²SCAN", "program": "our DFT code", "energy_above_hull_meV_per_atom": 53, "magnetic_order": "none"}, "notes_on_the_results": {"notes": ["No conductivity was calculated, since the Boltzmann equation needs every phonon to be real.", "There are imaginary modes at 4 of the 4 wavevectors that were calculated. The lowest calculated mode is 26i cm⁻¹ at Γ. It has 62% of its kinetic energy on Au, 23% on Ga and 12% on S, and moves the atoms mostly along c. Au moves furthest. So the crystal would distort at 0 K, unless zero-point motion prevents it. Heat can make such a structure stable, which harmonic phonons can't show."]}, "run_times": {"this_property": ["Our DFT code, r²SCAN single point (8 atoms, 288 k-points): 21 s on 4 vCPUs (AMD EPYC).", "Our DFT code, r²SCAN single point, 58 runs: from 6 s (8 atoms, 288 k-points) to 32 s (16 atoms, 144 k-points) on 16 vCPUs (AMD EPYC), summing to 18 min.", "Our DFT code, r²SCAN DFPT permittivity and Born charges with their ground state (8 atoms, 128 k-points, 9×9×9 k-mesh for the density and further k-points of its own for the field's response): 60 s on 16 vCPUs (AMD EPYC).", "phonopy, phonon spectrum and thermal properties from given force constants (8 atoms): 3 s on 4 vCPUs (AMD EPYC).", "phonopy, phonon density of states from given force constants (8 atoms): 2 s on 4 vCPUs (AMD EPYC).", "Together these used 5.1 vCPU-hours."]}}